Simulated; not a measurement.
{"property": "core-level binding energies and their shifts (XPS)", "surface": "β-Si₃N₄(0001) with 6.0 NH₂ and 6.0 NH per nm²", "species": "What this step leaves on the surface.", "step": "Later ligand exchange, on β-Si₃N₄(0001) with 6.0 NH₂ and 6.0 NH per nm²: first SiHCl₃ binds at N–H and loses Cl as HCl; and in this step the grafted group loses Cl as HCl to another N–H", "equation": "N–H* + N–SiHCl₂* → (N)₂SiHCl* + HCl", "notation": "A star marks what is bound to the surface. The atoms before a grafted atom count the surface's hydrogens that its ligands have taken, and it may be bonded to more.", "molecules": ["SiHCl₃, trichlorosilane (TCS)", "HCl, hydrogen chloride"], "structure_from": "r²SCAN+rVV10 in our DFT code relaxed it, after a search with a learned potential. In that functional the step's energy is +1.14 eV, where a negative one is downhill. That doesn't show that the step occurs, and the product may have lower forms.", "series": ["Core levels after a step on several surfaces: first SiHCl₃ binds at X–H and loses Cl as HCl; and in this step the grafted group loses Cl as HCl to another X–H, changing the surface", "Core levels after a step on β-Si₃N₄(0001) with 6.0 NH₂ and 6.0 NH per nm²: first SiHL₃ binds at N–H and loses L as HL; and in this step the grafted group loses L as HL to another N–H, changing the ligand L", "Core levels after a step on β-Si₃N₄(0001) with 6.0 NH₂ and 6.0 NH per nm²: first a precursor of Si binds at N–H and loses Cl as HCl; and in this step the grafted group loses Cl as HCl to another N–H, changing the rest of the precursor", "Core levels after a step on β-Si₃N₄(0001) with 6.0 NH₂ and 6.0 NH per nm²: SiHCl₃ loses one Cl after another, the first as it arrives from the gas, changing the number of ligands already lost"], "slab": "The slab was cut from the bulk crystal, with five atomic planes. Its lowest layers are held at the bulk's places, and their cut bonds are capped with H. Its top was annealed with the learned potential PET-MAD-S 1.6, and r²SCAN+rVV10 then chose among several forms. Here its cell has 46 Si, 69 N, 44 H and Cl in all, on 1.50 nm², which makes 0.67 of the added species per nm². The crystal's own narrow channels run straight through the slab, to its held back.", "definition": "A binding energy is the energy that takes one electron out of that atom's core shell, with the other electrons relaxed and the nuclei held, as in the main line of an X-ray photoelectron spectrum (XPS). It counts from the clean face's vacuum level, with the substrate's own lines held where they are on the clean face, as spectra are aligned in practice. A measured spectrum counts from the sample's Fermi level, and so lies several eV lower, so it's the distances between the lines here, the substrate's included, that compare with one. A shift is this line less the other, so that a positive one is a higher binding energy. Its initial-state part is the change in the depth of the shell's Kohn–Sham level without a hole, and its final-state part is the rest, which is negative where the hole is better screened. Satellites, multiplets and vibrations are left out.", "method": "Plane-wave PAW DFT in VASP 6.6.1, in r²SCAN, HSE06 and PBEsol, all on that one structure, with a cutoff of 450 eV, real-space projectors, Gaussian smearing of 0.05 eV, the Γ point, and the Coulomb kernel cut off across the vacuum. The PAW files are Si_GW, N_GW, H and Cl_GW. Each energy is the difference of two self-consistent total energies, with and without the hole (ΔSCF). The hole is spherical and has no spin, and the rest of the core is frozen. The runs have no spin. The electron leaves the slab. Our own classical correction turns the thin slab, with a hole in every cell, into a thick solid with one hole. It treats the hole as a charge in a layered dielectric (after Komsa and Pasquarello, Phys. Rev. Lett. 110, 095505, 2013), whose permittivity is the slab's own answer to a field in r²SCAN. With a hole the bands' fillings are held, with few or no empty bands, so VASP's warnings of too few bands and of their order are expected. The energy is minimised until a step gains under 3 meV, or for at most 16 steps (twice, if those still gain over 30), in PBEsol from the ground state's orbitals, and then in each other functional from the last one's. That aims at the state which grows out of the ground state, though where the hole pulls an empty level down, electrons can drift into it. Charges are Bader's, from critic2, and count the hole's own. They're only a rough guide to a shift, since a hole makes its atom's basin swell, and the border between two atoms of one element moves easily. So a species' gain of Bader electrons overstates what the hole draws from the slab, most of all where its atom is bonded to the surface. A bond here is a distance within about 0.4 Å of the sum of two covalent radii. For H that is 0.3 Å, so a line's fragment may be named without an H that bridges to the surface.", "scale": "The calculation gives only differences, so each functional is made to match one measured line of each element, which no shift depends on: Si 2p3/2 at 107.1 eV in SiH4 gas (our estimate from the 107.3 eV that Ozaki et al., 2016 give for Si 2p, which we take for the doublet's centre); Cl 2p3/2 at 207.39 eV in HCl gas (as given by Beach, 1985); N 1s at 405.52 eV in NH3 gas (as given by Jana and Herbert, 2023).", "known_errors": "Our lab check was on OH, water and small molecules on oxides, half of them on TiO₂. r²SCAN missed 14 measured shifts between two lines of one element in one sample by 0.30 eV on average, or 11% of their mean size (HSE06 by 0.31 eV and PBEsol by 0.29 eV), and by 1.1 at most, and had the right sign in 14 of the 14 of 0.2 eV or more. It missed 4 distances between lines of unlike elements by 0.34 eV on average, or 0.16% (HSE06 by 0.26 eV and PBEsol by 0.53 eV), and by 0.5 at most. That met our own marks. It had no case like this one, with such a species on this sort of substrate, so these values' errors may be larger. On the molecules by which we chose the PAW files, r²SCAN's shifts differed on average from those of all-electron PySCF, whose whole core relaxes, by 0.18 eV for Si (7%; 6 molecules; 0.11 eV in the final-state part alone), 0.09 eV for Cl (3%; 7 molecules; 0.03 eV in the final-state part alone) and 0.04 eV for N (1%; 8 molecules; 0.02 eV in the final-state part alone). In tests on a few insulators and semiconductors, a line moved by 0.03 eV on average and 0.16 at most with the holes twice as far apart, at the same coverage (21 holes, in PBEsol); by 0.03 eV on average and 0.10 at most with a thicker slab (9 holes, in PBEsol); by 0.01 eV on average and 0.08 at most with a finer k-mesh (15 holes, in PBEsol); by 0.03 eV on average and 0.13 at most with a cutoff of 600 eV and exact projectors (9 holes, in r²SCAN). Between our thin slabs of one compound, the distance of the substrate's own lines from each other varies by up to about 0.4 eV (0.7 in SrTiO₃). No shift of a surface species from a free molecule was checked against measurements, and such a one also has the error of the face's vacuum level. The lines are for this coverage, and include the field of the species in the other cells. In three PBEsol tests outside metals, a quarter of the coverage moved a line by 0.14 to 0.37 eV, or 14 to 27% of the species' change to the vacuum level. A line also depends on its structure: bonds 0.02 Å shorter moved one molecule's Hf 4f by 0.22 eV.", "substrate": {"about": "Its own lines are of a hole on one atom near the clean slab's middle, which is only 4 Å under its outermost atoms, moved by their initial-state shifts to the mean of that element's atoms there.", "binding_energy_eV": {"Si 2p3/2": {"r²SCAN": 104.67, "HSE06": 104.68, "PBEsol": 104.55}, "N 1s": {"r²SCAN": 400.42, "HSE06": 400.44, "PBEsol": 400.55}}, "standard_deviation_of_those_atoms'_levels_in_r²SCAN_eV": {"Si": 0.05, "N": 0.1}, "electronic_permittivity_in_the_slab's_middle_in_r²SCAN": 4.1, "change_of_the_vacuum_level_from_the_clean_face's_in_r²SCAN_eV": 0.52}, "lines": [{"line": "Si 2p3/2", "atom": "Si1", "which_is": "Si in ClHSi, bonded to H and Cl, and to 2 N of the surface", "atoms_like_it_with_itself": 1, "bond_lengths_ang": {"H": [1.46], "Cl": [2.11], "surface N": [1.72, 1.74]}, "height_over_the_clean_face's_outermost_heavy_atom_ang": 0.0, "binding_energy_eV": {"r²SCAN": 105.46, "HSE06": 105.51, "PBEsol": 105.32}, "shifts": [{"from": "the substrate's own line", "eV": {"r²SCAN": 0.79, "HSE06": 0.83, "PBEsol": 0.77}, "initial-state_part_in_r²SCAN_eV": 0.63, "final-state_part_in_r²SCAN_eV": 0.16}, {"from": "free SiHCl3's Si bonded to H and 3 Cl", "eV": {"r²SCAN": -4.08, "HSE06": -4.1, "PBEsol": -4.06}, "initial-state_part_in_r²SCAN_eV": -2.75, "final-state_part_in_r²SCAN_eV": -1.33}], "in_r²SCAN": {"bader_charge_without_and_with_the_hole_e": [2.92, 2.5], "species'_gain_of_bader_electrons_with_the_hole": 0.67, "correction_for_the_hole's_images_already_included_eV": 2.07}}, {"line": "Cl 2p3/2", "atom": "Cl2", "which_is": "Cl in ClHSi, bonded to Si", "atoms_like_it_with_itself": 1, "bond_lengths_ang": {"Si": [2.11]}, "hydrogen_bonds": ["accepted from N, 2.60 Å from the H", "accepted from N, 2.52 Å from the H"], "height_over_the_clean_face's_outermost_heavy_atom_ang": 1.8, "binding_energy_eV": {"r²SCAN": 203.47, "HSE06": 203.44, "PBEsol": 203.44}, "shifts": [{"from": "free SiHCl3's Cl bonded to Si", "eV": {"r²SCAN": -3.14, "HSE06": -3.16, "PBEsol": -3.15}, "initial-state_part_in_r²SCAN_eV": -1.88, "final-state_part_in_r²SCAN_eV": -1.26}], "in_r²SCAN": {"bader_charge_without_and_with_the_hole_e": [-0.79, 0.0], "species'_gain_of_bader_electrons_with_the_hole": 0.22, "correction_for_the_hole's_images_already_included_eV": 2.25}}, {"line": "N 1s", "atom": "N3", "which_is": "surface N bonded to H and Si, and to Si of the species", "atoms_like_it_with_itself": 1, "bond_lengths_ang": {"H": [1.01], "Si": [1.72], "species Si": [1.72]}, "height_over_the_clean_face's_outermost_heavy_atom_ang": -0.1, "binding_energy_eV": {"r²SCAN": 401.3, "HSE06": 401.3, "PBEsol": 401.36}, "shifts": [{"from": "the substrate's own line", "eV": {"r²SCAN": 0.88, "HSE06": 0.86, "PBEsol": 0.8}, "initial-state_part_in_r²SCAN_eV": 0.35, "final-state_part_in_r²SCAN_eV": 0.53}], "in_r²SCAN": {"bader_charge_without_and_with_the_hole_e": [-1.99, -1.58], "correction_for_the_hole's_images_already_included_eV": 2.04}}, {"line": "N 1s", "atom": "N4", "which_is": "surface N bonded to 2 Si, and to Si of the species", "atoms_like_it_with_itself": 1, "bond_lengths_ang": {"Si": [1.75, 1.76], "species Si": [1.74]}, "height_over_the_clean_face's_outermost_heavy_atom_ang": -1.4, "binding_energy_eV": {"r²SCAN": 401.0, "HSE06": 401.04, "PBEsol": 401.12}, "shifts": [{"from": "the substrate's own line", "eV": {"r²SCAN": 0.58, "HSE06": 0.61, "PBEsol": 0.57}, "initial-state_part_in_r²SCAN_eV": 0.5, "final-state_part_in_r²SCAN_eV": 0.08}], "in_r²SCAN": {"bader_charge_without_and_with_the_hole_e": [-2.31, -1.72], "correction_for_the_hole's_images_already_included_eV": 1.96}}], "agreement_of_the_functionals": {"shifts_whose_sign_they_agree_on": 5, "shifts_whose_sign_they_disagree_on": 0, "their_mean_span": "0.05 eV, or 2% of the shifts' mean size"}, "clean_face's_top_atoms'_binding_energies_in_r²SCAN_eV": ["N bonded to 2 H and Si, 0.0 Å deep: 402.16", "Si bonded to 4 N, 1.4 Å deep: 104.83", "N bonded to H and 2 Si, 1.5 Å deep: 400.95", "N bonded to 3 Si, 1.2 Å deep: 400.59", "Si bonded to 4 N, 2.9 Å deep: 104.71", "N bonded to 3 Si, 2.9 Å deep: 400.64"], "structure": {"about": "In Å, with z along the outward normal. The atoms with lines are numbered, and the rest of the species and the slab's nearest atoms follow.", "cell_ang": [[13.158, 0.0, 0.0], [-6.579, 11.395, 0.0], [0.0, 0.0, 21.0]], "atoms": ["Si1 0.00 0.00 0.00", "Cl2 0.48 0.87 1.86", "N3 -1.71 -0.03 -0.06", "N4 0.58 0.95 -1.34", "H 0.51 -1.37 0.12", "H -2.12 -0.93 0.15", "Si -2.38 0.77 -1.43", "Si -0.04 2.59 -1.39", "Si 1.13 0.14 -2.80", "H 2.11 -2.21 -0.76", "H -1.02 -2.59 -0.81", "H 2.52 0.80 0.39", "H -0.01 3.20 0.84", "N -1.73 2.36 -1.31", "N 2.92 -0.07 0.07", "H 1.39 -3.97 0.19", "N 0.41 -4.14 0.02", "N 0.44 -1.45 -2.75", "N 0.50 3.33 -2.86", "N -1.98 -0.07 -2.89", "N 2.85 -0.01 -2.82", "N -1.77 -2.54 -1.50", "N -4.08 0.93 -1.45", "N 0.38 3.55 -0.03", "N 2.49 -2.82 -1.48", "N 0.68 0.95 -4.29", "H 3.35 -0.54 0.85", "H -0.07 -4.43 0.87", "H -4.41 1.62 -0.78"]}, "run_times": ["the ground state of a slab in VASP, in PBEsol and then r²SCAN and then HSE06, with its answer to a field (160 atoms): 1,356 s on 16 vCPUs (AMD EPYC).", "a core hole of a slab in VASP, in PBEsol and then r²SCAN and then HSE06, 4 runs (160 atoms): 784 to 1,150 s each on 16 vCPUs (AMD EPYC, Intel Xeon)."]}